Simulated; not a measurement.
{"material": "amorphous Al₅₁Zr₂₈Sr₂₁ oxide", "family": "amorphous high-κ oxides", "design": {"base": "Al", "second": "Zr", "second_percent": 28, "third": "Sr", "third_percent": 21, "fourth": null, "fourth_percent": 0, "nitrogen": 0}, "nominal_atomic_percent": {"Al": 20.12, "O": 60.55, "Sr": 8.28, "Zr": 11.05}, "method": "The learned potential PET-MAD-S 1.6 cooled 6 melts of about 99 atoms (starting temperature 3600 to 4400 K) at 79 to 96 K/ps, with its pressure corrected to DFT's, to 45% of their starting temperature, and then to 300 K in a few ps. r²SCAN+rVV10 then relaxed each glass's atoms and volume at 0 K. Springs kept the hot anions from pairing. So fast a quench leaves more disorder than a real glass has, and the composition may really crystallise or unmix. VASP then calculated the cells in r²SCAN+rVV10 at one k-point, without spin. A cell counts as relaxed if no force is over 0.15 eV/Å. A learned potential proposes how the ions follow a strain or a field, and directions in which it slides are pinned. That can leave one cell's modulus a fifth too high. The moduli are Voigt's averages, an upper bound. Neighbours are counted within 1.32 times the cation's usual distance to its three nearest anions, and their means are over the cations. The mean bond length averages each kind of bond's median. The formation energy is from the elements' crystals and molecules, whose runs had their own cutoff and k-meshes, with no correction. The electrons' responses are plain r²SCAN's. The spectrum is of independent electrons on a finer mesh, with the empty bands raised by HSE06's shift. Tauc's line is fitted where α is 30,000 to 200,000 per cm, and no gap is given where it ends well below the cells' lowest transitions. The index is at 633 nm, from ε∞ in a finite field, with that spectrum's dispersion.", "check_against_measurements": {"summary": "Against measurements on dense films and bulk glasses of oxides and oxynitrides, this method's mean error, and its root-mean-square error in a change, were: density 1% low and 5% (45 cases); Young's modulus 18% low and 21% (29 cases); index 1% high and 3% (34 cases); dielectric constant κ 3% low and 37% (76 cases); Tauc gap 13% low and 23% (31 cases, and 1 with no value). Over amorphous materials of all sorts, they were 1% high and 2% for 50 bond lengths, and 1% high and 13% for 53 coordination numbers. No formation energy or thermal conductivity was compared.", "properties": {"density": {"bar": "met", "least_change_taken_as_resolved": "12%"}, "Young's modulus": {"bar": "missed, with an error in a change of 21% (23% among films), against a bar of 11% and 64% for predicting no change", "least_change_taken_as_resolved": "26%"}, "refractive index": {"bar": "missed, with an error in a change of 4.1% among films, against a bar of 3.5% and 19% for predicting no change", "least_change_taken_as_resolved": "7%"}, "dielectric constant κ": {"bar": "missed, with an error in a change of 37% (45% among films), against a bar of 15% and 90% for predicting no change", "least_change_taken_as_resolved": "57%"}, "Tauc gap": {"bar": "missed, with an error in a change of 23%, against a bar of 9% and 39% for predicting no change", "least_change_taken_as_resolved": "26%"}, "mean bond length": {"bar": "missed, with an error in a change of 2.7% among films, against a bar of 2% and 22% for predicting no change", "least_change_taken_as_resolved": "4%"}, "mean coordination number": {"bar": "missed, with an error in a change of 13% (15% among films), against a bar of 10% and 69% for predicting no change", "least_change_taken_as_resolved": "17%"}}}, "density_g_per_cm3": {"mean": 4.077, "standard_error": 0.032, "cells": 6}, "youngs_modulus_gpa": {"mean": 106.787, "standard_error": 6.617, "cells": 6}, "refractive_index": {"mean": 1.827, "standard_error": 0.005, "cells": 4}, "static_dielectric_constant": {"mean": 12.209, "standard_error": 0.337, "cells": 4}, "tauc_gap_ev": {"mean": 5.592, "standard_error": 0.05, "cells": 4}, "mean_coordination": {"mean": 5.379, "standard_error": 0.066, "cells": 6}, "mean_bond_length_angstrom": {"mean": 2.106, "standard_error": 0.006, "cells": 6}, "formation_energy_ev_per_atom": {"mean": -3.37, "standard_error": 0.006, "cells": 6}, "reuss_lower_bound_on_youngs_modulus_gpa": 100.224, "neighbours": {"Al": {"O": {"number": 4.392, "median_distance_angstrom": 1.786}}, "O": {"Al": {"number": 1.46, "median_distance_angstrom": 1.786}, "Sr": {"number": 0.953, "median_distance_angstrom": 2.587}, "Zr": {"number": 1.089, "median_distance_angstrom": 2.114}}, "Sr": {"O": {"number": 7.02, "median_distance_angstrom": 2.587}}, "Zr": {"O": {"number": 5.955, "median_distance_angstrom": 2.114}}}, "spectrum": {"note": "Near and below the gap it includes the defect states that so fast a quench leaves.", "photon_energy_ev": [4.6, 5.1, 5.6, 6.1, 6.6, 7.1, 7.6, 8.1, 8.6], "epsilon_2": [0.0, 0.003, 0.028, 0.266, 0.941, 1.904, 2.787, 3.165, 3.276]}, "notes_on_the_results": {"remarks": ["HSE06's highest filled and lowest empty levels at Γ, which may be a defect's, lie 5.33, 4.73, 5.54, 5.46 eV apart in the cells. It puts the six levels on each side of the gap 1.16 eV further apart, on average, than r²SCAN does.", "Tauc's line is fitted to the cells' mean r²SCAN spectrum of independent electrons, raised by that much, where α is 30,000 to 200,000 cm⁻¹. α first reaches 10,000 cm⁻¹ at 5.85 eV and 100,000 cm⁻¹ at 6.50 eV.", "The cells' own indices are 1.829, 1.835, 1.832, 1.813, and those cells' mean density is 4.108 g/cm³."]}, "run_times": ["melt and quench on the learned potential PET-MAD-S 1.6 (with VASP's single points, to correct its pressure), 6 runs (99 to 101 atoms): 2,652 to 3,058 s each on 4 vCPUs (Intel Xeon).", "r²SCAN+rVV10 relaxation in VASP, 6 runs (99 to 101 atoms): 243 to 1,036 s each on 16 vCPUs (AMD EPYC, Intel Xeon).", "r²SCAN response to a field in VASP, 4 runs (99 to 101 atoms): 1,527 to 1,927 s each on 16 vCPUs (AMD EPYC, Intel Xeon).", "r²SCAN+rVV10 force constants in VASP, 4 runs (99 to 101 atoms): 309 to 661 s each on 16 vCPUs (AMD EPYC, Intel Xeon).", "r²SCAN+rVV10 elastic constants in VASP, 6 runs (99 to 101 atoms): 502 to 1,426 s each on 16 vCPUs (AMD EPYC, Intel Xeon).", "HSE06 levels in VASP, 4 runs (99 to 101 atoms): 171 to 237 s each on 16 vCPUs (AMD EPYC, Intel Xeon).", "r²SCAN optical spectrum in VASP, 4 runs (99 to 101 atoms): 476 to 729 s each on 16 vCPUs (AMD EPYC, Intel Xeon)."]}